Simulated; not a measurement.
{"formula": "MgCd3Br8", "space_group": "R-3m", "property": "electric field gradients and quadrupole couplings", "method": {"name": "r²SCAN+rVV10", "program": "dft", "known_error": "In our tests on 74 crystals, 83 quadrupole couplings of various elements lay typically 10% from the measured ones, and within 25% four times in five, though small ones can be far off."}, "notes": ["The gradients are for atoms at rest. Vzz is the tensor's principal value of largest size. A coupling is the size of eQVzz/h, for the isotope's tabulated quadrupole moment Q (Stone, IAEA, INDC(NDS)-0833, 2021). A site's number counts its element's sites in the structure's order.", "The remaining notes are on the crystal's structure and ground state.", "The gap of a halide in r²SCAN+rVV10 is typically 25 to 35% too narrow, by our tests."], "values": {"sites": {"Mg": {"Vzz_1e21_V_per_m2": 0.08, "asymmetry": 0.0, "isotope": "25Mg", "quadrupole_coupling_size_MHz": 0.386, "highest_NQR_line_MHz": 0.116}, "Cd": {"Vzz_1e21_V_per_m2": 1.2, "asymmetry": 0.23}, "Br1": {"Vzz_1e21_V_per_m2": -3.18, "asymmetry": 0.0, "Vzz_axis": "along c", "isotope": "79Br", "quadrupole_coupling_size_MHz": 23.7, "highest_NQR_line_MHz": 11.9}, "Br2": {"Vzz_1e21_V_per_m2": -5.62, "asymmetry": 0.12, "Vzz_axis": "at 33° to its shortest bond (to Mg)", "isotope": "79Br", "quadrupole_coupling_size_MHz": 41.9, "highest_NQR_line_MHz": 21.0}}}, "structure": {"cell": {"a": 7.894, "c": 18.882}, "sites": [["Mg", "3a", 0, 0, 0], ["Cd", "9e", 0.5, 0, 0], ["Br", "6c", 0, 0, 0.2502], ["Br", "18h", 0.1617, 0.8383, 0.0817]], "relaxed_in": "r²SCAN+rVV10", "starting_structure": "a calculated one from the Alexandria database"}, "ground_state": {"method": "r²SCAN+rVV10", "program": "dft", "energy_above_hull_meV_per_atom": 5, "magnetic_order": "none"}, "notes_on_the_results": {"notes": ["By Löwdin's projections, Br1's p orbital along the axis of Vzz holds 1.88 electrons, and the two across it 1.86 each on average; Br2's p orbital along the axis of Vzz holds 1.91 electrons, and the two across it 1.87 each on average. These counts move charge from anions to cations, so they compare only between sites with like neighbours, and to about 0.03 electron. In our tests an imbalance of under 0.2 electron followed the gradient poorly.", "The remaining notes are on the crystal's structure and ground state.", "The crystal's relaxation began in space group C2/m with 12 atoms in the primitive cell, and ended within 0.03 Å of the higher symmetry of space group R-3m."]}, "run_times": {"this_property": ["r²SCAN+rVV10 single point with electric field gradients (12 atoms, 5×5×5 k-mesh): 15 s on 16 vCPUs (Intel Xeon).", "r²SCAN+rVV10 single point (12 atoms, 5×5×5 k-mesh): 6 s on 16 vCPUs (AMD EPYC).", "Together these used 5.6 vCPU-minutes."]}}